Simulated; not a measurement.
{"formula": "Sr3ZnNiO6", "space_group": "R-3c", "property": "relaxed structure and formation energy", "method": {"name": "r²SCAN+U (U = 2.4 eV on Ni)", "program": "dft", "known_error": "On oxides and halides with a U in our tests, it missed measured formation enthalpies by 0.03 eV per atom and volumes by 1% on average. Its competing phases and elements may have used any of our builds. Put on one zero, their energies agreed within 0.13 meV per atom in nine of ten, but about one magnetic run in fifty ended in another state."}, "notes": ["A learned potential took the relaxation's first steps, and DFT finished it. No distortion of lower symmetry was looked for, except any that an order of spins or orbitals brings, so the crystal may be unstable against one.", "The hull is built from a list of measured and predicted phases of these elements, in the same method. Most of those were relaxed by a learned potential and then loosely by DFT, which in a few left the potential's cell as it was.", "The energies of the metals with a U, and of O₂, F₂ and Cl₂, each have a shift that is fitted to measured formation enthalpies.", "The formation energy is relative to fcc Sr (ferromagnetic in r²SCAN, unlike the real metal; the moments lower that metal by about 8 meV per Sr atom), hcp Zn, Ni's fitted energy and O₂'s fitted energy.", "Our list of phases has no other structure of this formula, so none was compared.", "In a compound of low-spin Fe, Co or Ni without moments, the gap in r²SCAN+U can be too wide as well as too narrow."], "structure": {"cell": {"a": 9.498, "c": 10.833}, "sites": [["Sr", "18e", 0.3652, 0, 0.25], ["Zn", "6a", 0, 0, 0.25], ["Ni", "6b", 0, 0, 0], ["O", "36f", 0.0196, 0.1675, 0.3926]], "relaxed_in": "r²SCAN+U (U = 2.4 eV on Ni)", "before_relaxation": {"source": "a guess, made by putting other elements into another crystal's structure, and relaxing or resizing it with learned potentials", "space_group": "R-3c", "cell": {"a": 9.503, "c": 10.845}, "sites": [["Sr", "18e", 0.3654, 0, 0.25], ["Zn", "6a", 0, 0, 0.25], ["Ni", "6b", 0, 0, 0], ["O", "36f", 0.0197, 0.1676, 0.3923]]}}, "values": {"formation_energy_eV_per_atom": -2.302, "energy_above_hull_meV_per_atom": 0, "band_gap_eV": 1.86, "gap_is_direct": false, "least_direct_gap_eV": 1.91, "density_g_per_cm3": 5.68, "volume_Å3_per_atom": 12.82, "magnetic_order": "none", "dimensions_of_bonding": 3, "is_polar": false, "nearest_neighbours_Å": {"Ni–O": 1.9, "Zn–O": 2.16, "Sr–O": 2.51}, "neighbours": {"Sr": "8 O at 2.51 to 2.66 Å", "Zn": "6 O at 2.16 Å [distorted ZnO₆ trigonal prism]", "Ni": "6 O at 1.90 Å [NiO₆ octahedron, angles 87 to 93°]", "O": "1 Ni at 1.90 Å, 1 Zn at 2.16 Å (Ni–O–Zn 83°) and 4 Sr at 2.51 to 2.66 Å"}, "shortest_distances_of_other_pairs_Å": {"Zn–Ni": 2.71, "Sr–Ni": 3.16, "Sr–Zn": 3.47, "Sr–Sr": 3.52}, "lowest_mixture_of_other_formulas": [{"formula": "Sr4Ni3O9", "space_group": "P321", "share_of_atoms": 0.485, "formation_energy_eV_per_atom": -2.105, "structure_is_from": "the Materials Project"}, {"formula": "SrZnO2", "space_group": "Pnma", "share_of_atoms": 0.364, "formation_energy_eV_per_atom": -2.397, "structure_is_from": "the Materials Project"}, {"formula": "SrO2", "space_group": "C2/c", "share_of_atoms": 0.091, "formation_energy_eV_per_atom": -2.196, "structure_is_from": "OQMD"}, {"formula": "SrO", "space_group": "Fm-3m", "share_of_atoms": 0.061, "formation_energy_eV_per_atom": -3.05, "structure_is_from": "the Materials Project"}], "energy_above_that_mixture_meV_per_atom": -26}, "notes_on_the_results": {"notes": ["Through its 8 O, Sr shares faces with 4 Sr and 2 Ni, edges with 4 Sr and 3 Zn, and corners with 4 Sr, 2 Zn and 2 Ni. Through its 6 O, Zn shares faces with 2 Ni, edges with 9 Sr, and corners with 6 Sr. Through its 6 O, Ni shares faces with 6 Sr and 2 Zn, and corners with 6 Sr.", "The SrO₂ in the mixture lies 9 meV per atom below a measured form, which is in space group I4/mmm (COD 1010114).", "The relaxed crystal is itself among the listed phases, one built by analogy with a form of Sr₃ZnPtO₆.", "No moments survive from a start with parallel spins.", "Occupations of the d shells' natural orbitals, out of 1 for each spin, with U = 2.4 eV on Ni: Ni, 1.00 × 3, 0.54 × 2 in both spins.", "The band gap is indirect, from the zone-boundary point k = (0.5, 0.5, 0) to Γ. The least direct gap lies at the zone-boundary point k = (0.5, 0.5, 0). Here k is in the reciprocal axes of the conventional cell."]}, "run_times": {"relaxation_and_ground_state": ["The learned potential PET-OMat, first guess at the structure, which DFT may not use (22 atoms): 35 s on 4 vCPUs (AMD EPYC).", "r²SCAN+U single point, 3 runs (22 atoms): from 23 s (128 k-points) to 29 s (54 k-points, spin-polarised) on 4 vCPUs (AMD EPYC), summing to 80 s.", "r²SCAN+U relaxation (22 atoms, 54 k-points, 4 steps): 11 s on 16 vCPUs (AMD EPYC).", "r²SCAN+U single point with band energies, 3 runs (22 atoms, 128 k-points): from 8 s (bands at 24 k-points) to 11 s (bands at 42 k-points) on 16 vCPUs (AMD EPYC), summing to 28 s.", "Together these used 18 vCPU-minutes."]}}